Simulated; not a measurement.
{"formula": "MgRh2Cu", "space_group": "C2/m", "property": "orbital make-up of the electronic states", "method": {"name": "r²SCAN, with Löwdin's projections of the states", "program": "our DFT code", "known_error": "In our tests on 61 crystals, our DFT code and VASP agreed within 0.05 eV on a centre and 1 point on a share nine times in ten, but another choice of orbitals often changes a share by 10 to 60% of itself, and typically moves a centre by 0.1 eV, or by 0.3 for an early metal's d and 0.7 for a metal's p."}, "notes": ["Our DFT code projects the states on free atoms' orbitals, made orthogonal by Löwdin's method, and our own script averages over energy, so counts and shares are approximate.", "A shell's centre is the mean energy of the middle 80% of its filled states, over all its element's atoms, and its marks are the means around their 10% and 90% points. Its count includes its share of the bonds, so a formally empty shell has one too.", "Energies are from the Fermi level, and states are counted down to −12 eV. A shell may have gaps between its marks, so its centre is a mean and needn't be a level. Weight in a distant band can pull a mark far out, and the centre too.", "Densities of states are of both spins, and are converged to about 5%, except beside narrow peaks and in dips. Those at the Fermi level are averaged over about 0.1 eV, so beside a steep edge they take in its tail.", "The rest of the states lies in shells that aren't named, such as most elements' outer s, or in no orbital, as between the atoms. Most metals' empty p shells aren't projected on, so their neighbours' counts and shares take in part of that weight."], "structure": {"cell": {"a": 8.671, "b": 2.756, "c": 4.723, "beta": 100.93}, "sites": [["Mg", "2a", 0, 0, 0], ["Rh", "4i", 0.2458, 0, 0.7379], ["Cu", "2d", 0, 0.5, 0.5]], "relaxed_in": "r²SCAN", "starting_structure": "a calculated one from the Alexandria database"}, "values": {"filled_shells": {"Rh 4d": {"electrons_per_atom": 8.5, "centre_eV": -2.31, "lower_mark_eV": -4.5, "upper_mark_eV": -0.4}, "Cu 3d": {"electrons_per_atom": 9.8, "centre_eV": -2.73, "lower_mark_eV": -4.0, "upper_mark_eV": -1.3}}, "states_at_the_fermi_level_per_eV_per_atom": 0.68, "mean_states_per_eV_per_atom_in_ranges_from_the_fermi_level": {"−1.5 to 0 eV": 1.27, "−0.3 to 0 eV": 1.1, "0 to 0.3 eV": 0.53, "0 to 1.5 eV": 0.45}, "shares_at_the_fermi_level_percent": {"Rh 4d": 77, "Cu 3d": 8, "the rest": 15}, "states_at_the_fermi_level_per_eV_per_atom_of_its_element": {"Rh 4d": 1.05, "Cu 3d": 0.23}}, "ground_state": {"method": "r²SCAN", "program": "our DFT code", "energy_above_hull_meV_per_atom": 91, "magnetic_order": "none"}, "notes_on_the_results": {"notes": ["Within 1.5 eV of the Fermi level the density of states, per eV and atom and averaged over about 0.1 eV, is highest (1.55) at −0.55 eV. Within 1.5 eV of the Fermi level it is lowest (0.39) at the upper end of that range."]}, "run_times": {"this_property": ["Our DFT code, r²SCAN single point with density of states (4 atoms, 1,352 k-points, 8,750-point k-mesh for the density of states): 25 s on 16 vCPUs (AMD EPYC)."]}}